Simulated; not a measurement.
{"formula": "CoCuGa2", "space_group": "P4/mmm", "property": "Bader charges", "method": {"name": "r²SCAN, with Bader's analysis of the density", "program": "our DFT code", "known_error": "In our tests on over 100 crystals, our DFT code's and VASP's mean charges of an element differed by 0.01 e in the median, and by about 0.3 e at most, in perchlorates, where our DFT code's match a calculation with all the electrons."}, "notes": ["A Bader charge is not an oxidation state: in a salt it's usually smaller, and in an alloy it also counts how the atoms share the space.", "Our own script averages the atoms' charges, and gives any maximum of the density on a bond between two like atoms of a non-metal or metalloid to those atoms.", "Electrons between the atoms, as in an electride, count as an atom's unless the density has a maximum there.", "The remaining notes are on the crystal's structure and ground state.", "r²SCAN puts the magnetic metals Cr, Fe and Co too low in energy beside many of their compounds, so one that has been made can seem unstable, most of all where that element is among its competing phases.", "r²SCAN can give a metal moments that are too large, or that the real one lacks, and can choose the wrong order."], "structure": {"cell": {"a": 2.962, "c": 5.676}, "sites": [["Co", "1a", 0, 0, 0], ["Cu", "1b", 0, 0, 0.5], ["Ga", "2h", 0.5, 0.5, 0.2366]], "relaxed_in": "r²SCAN", "starting_structure": "a calculated one from the Alexandria database"}, "values": {"mean_charges_e": {"Co": -0.31, "Cu": -0.17, "Ga": 0.24}, "mean_basin_volumes_Å3": {"Co": 12.2, "Cu": 12.5, "Ga": 12.6}}, "ground_state": {"method": "r²SCAN", "program": "our DFT code", "energy_above_hull_meV_per_atom": 78, "magnetic_order": "antiferromagnetic"}, "run_times": {"this_property": ["Our DFT code, r²SCAN single point with Bader charges (8 atoms, 2,048 k-points, spin-polarised): 16 s on 16 vCPUs (AMD EPYC)."]}}